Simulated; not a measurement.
{"formula": "ZrAu4In", "space_group": "Cmmm", "property": "relaxed structure and formation energy", "method": {"name": "r²SCAN", "program": "our DFT code", "known_error": "On alloys and other crystals with few anions or none in our tests, it missed measured formation enthalpies by 0.05 eV per atom and volumes by 1.5% on average. Its competing phases and elements may have used any of our builds. Put on one zero, their energies agreed within 0.13 meV per atom in nine of ten, but about one magnetic run in fifty ended in another state."}, "notes": ["A learned potential took the relaxation's first steps, and DFT finished it. No distortion of lower symmetry was looked for, except any that an order of spins or orbitals brings, so the crystal may be unstable against one.", "The values with spin–orbit coupling rest on a further run, with no atom moved. All the others leave it out. In our tests on six compounds, our DFT code and VASP differed by 0.01 eV per atom on average in the coupling's effect on the formation energy.", "The hull is built from a list of measured and predicted phases of these elements, in the same method. Most of those were relaxed by a learned potential and then loosely by DFT, which in a few left the potential's cell as it was.", "In our tests the cohesive energies of 22 transition metals missed by 0.4 eV per atom on average, and a compound carries its elements' errors in proportion.", "The states at the Fermi level are averaged over about 0.1 eV.", "A label such as Au1 counts that element's sites, in the structure's order.", "The formation energy is relative to ω-Zr (lower in r²SCAN than its usual form), fcc Au and tetragonal In.", "Our list of phases has no other structure of this formula, so none was compared."], "structure": {"cell": {"a": 5.023, "b": 8.871, "c": 5.024}, "sites": [["Zr", "2a", 0, 0, 0], ["Au", "4i", 0, 0.3313, 0], ["Au", "4j", 0, 0.1652, 0.5], ["In", "2c", 0.5, 0, 0.5]], "relaxed_in": "r²SCAN", "before_relaxation": {"source": "a calculated one from the Alexandria database", "space_group": "Cmmm", "cell": {"a": 5.049, "b": 9.036, "c": 5.037}, "sites": [["Zr", "2a", 0, 0, 0], ["Au", "4i", 0, 0.3311, 0], ["Au", "4j", 0, 0.1651, 0.5], ["In", "2c", 0.5, 0, 0.5]]}}, "values": {"formation_energy_eV_per_atom": -0.448, "energy_above_hull_meV_per_atom": 11, "cohesive_energy_eV_per_atom": 4.08, "band_gap_eV": 0.0, "states_at_fermi_level_per_eV_per_atom": 0.18, "unenhanced_sommerfeld_coefficient_mJ_per_K2_per_mol_of_atoms": 0.43, "density_g_per_cm3": 14.74, "volume_Å3_per_atom": 18.66, "magnetic_order": "none", "formation_energy_with_spin_orbit_eV_per_atom": -0.467, "band_gap_with_spin_orbit_eV": 0.0, "states_at_fermi_level_with_spin_orbit_per_eV_per_atom": 0.17, "dimensions_of_bonding": 3, "is_polar": false, "nearest_neighbours_Å": {"Au–Au": 2.9, "Au–In": 2.91, "Zr–Au": 2.91}, "neighbours": {"Zr": "10 Au (4 at 2.91, 4 at 2.92 and 2 at 2.94 Å)", "Au1": "5 Au (2 at 2.90, 2 at 2.91 and 1 at 2.99 Å), 3 Zr (2 at 2.92 and 1 at 2.94 Å) and 2 In at 2.92 Å", "Au2": "3 In (2 at 2.91 and 1 at 2.97 Å), 2 Zr at 2.91 Å and 5 Au (2 at 2.91 and 3 at 2.93 Å)", "In": "10 Au (4 at 2.91, 4 at 2.92 and 2 at 2.97 Å)"}, "shortest_distances_of_other_pairs_Å": {"Zr–In": 3.55}, "lowest_mixture_of_other_formulas": [{"formula": "ZrAu3", "space_group": "Pmmn", "share_of_atoms": 0.667, "formation_energy_eV_per_atom": -0.548, "structure_is_from": "the Materials Project"}, {"formula": "AuIn", "space_group": "Cmcm", "share_of_atoms": 0.333, "formation_energy_eV_per_atom": -0.28, "structure_is_from": "our own calculations"}], "energy_above_that_mixture_meV_per_atom": 11}, "notes_on_the_results": {"notes": ["No lower state came from starting with parallel spins."]}, "run_times": {"relaxation_and_ground_state": ["The learned potential PET-MAD, first guess at the structure, which DFT may not use (6 atoms): 11 s on 4 vCPUs (AMD EPYC).", "Our DFT code, r²SCAN single point, 5 runs (6 atoms): from 5 s (300 k-points, light settings) to 10 s (800 k-points) on 4 vCPUs (AMD EPYC), summing to 35 s.", "Our DFT code, r²SCAN relaxation (6 atoms, 360 k-points, 4 steps): 9 s on 4 vCPUs (AMD EPYC).", "Our DFT code, r²SCAN single point with band energies (6 atoms, 448 k-points, bands at 315 k-points): 8 s on 16 vCPUs (Intel Xeon).", "Our DFT code, r²SCAN single point with density of states (6 atoms, 216 k-points, 1,728-point k-mesh for the density of states): 9 s on 4 vCPUs (AMD EPYC).", "Our DFT code, r²SCAN+SOC single point with density of states (6 atoms, 216 k-points, 1,728-point k-mesh for the density of states): 27 s on 16 vCPUs (Intel Xeon).", "Together these used 14 vCPU-minutes."]}}